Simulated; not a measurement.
{"title": "A matched pair for the selective deposition of Mo: Mo(cht)(CO)₃, with hexyne as the inhibitor, on TiN(100) and on Al₂O₃", "precursor": "Mo(cht)(CO)₃ [tricarbonyl(cycloheptatriene)molybdenum]", "inhibitor": "hexyne [3-hexyne]", "co-reactant": "H₂ [hydrogen]", "series": ["Selective deposition: each precursor, after hexyne [3-hexyne], on two surfaces. The first is bare TiN(100), and the second is amorphous Al₂O₃ with 7.2 OH per nm²", "Selective deposition: Mo(cht)(CO)₃ [tricarbonyl(cycloheptatriene)molybdenum], after each inhibitor, on two surfaces. The first is bare TiN(100), and the second is amorphous Al₂O₃ with 7.2 OH per nm²"], "method": "Plane-wave PAW DFT, on periodic slabs. Learned potentials quenched any glass and proposed the poses and paths, and r²SCAN+rVV10 refined the lowest, so it gives the structures, bond lengths and charges. The other functionals' energies are single points on those structures, with hybrids only where the slab has a gap. A lower pose or path may exist, and only a few sorts of first reaction were searched. On a layer those were up to three sorts at what is left of the surface, and one attack on the inhibitor.", "known_errors": "Such calculations failed our test of whether they predict a measured selectivity. A kinetic rule, which we fixed beforehand, turned their energies into a call of growth on one surface, on the other, or with no selectivity. It was right for 22 of 50 published cases (44%), where always saying “no selectivity” is right for 25. Of the 25 selective cases it got 6 and had 3 backwards, and it called 9 of the other 25 selective. Where all the functionals agreed it was right for 19 of 38. On 24 further cases it got 11, as does that same guess. This tests the slabs, the energies and that rule together, and says nothing of any one energy's accuracy. The simpler comparisons of rates that are given here weren't tested themselves, and neither they nor the methods' agreement should be read as a forecast of whether or where a film grows. Each surface is one small, ideal patch, which is taken to stay as it is. A rate is that of the most reactive site that was found, however scarce, so a face with few such sites can seem as reactive as one with many. Steps, grain boundaries, dirt, later reactions, the precursor's decomposition in the gas and the growth of nuclei are left out, so a ratio of first steps' rates isn't a film's selectivity. This method's transition states missed our check against measurements: r²SCAN+rVV10 put 18 of 19, mostly of small molecules on silicon and metals, lower against the gas than experiments do, and was off by 0.38 eV on average (76% of their mean size, or 3.7 decades in a rate at 250 °C), and rev-vdW-DF2 by 0.30 eV (59%). A second check judged r²SCAN+rVV10's mean errors by pass marks that we fixed beforehand. Its measurements are mostly of small molecules, and its desorptions mostly of weakly bound ones, near 200 K. The 55 free-energy barriers to desorption from metals were 22% off, mostly too high, which passes, but is no better than guessing one value for all (rev-vdW-DF2 was 30% off, mostly too low, and misses). Without Au and Ag r²SCAN+rVV10's error is 32%, which would miss. The 31 on bare oxides and graphite were 18% off, which passes (rev-vdW-DF2 was 29% off, and misses). The 20 prefactors of desorption were 1.5 decades off, mostly too high, which only just passes, but is no better than guessing one value for all. The 16 free-energy barriers to a first reaction on metals were 26% off, mostly too low, which misses (rev-vdW-DF2 was 26% off, mostly too low, and misses). The 14 free-energy barriers to a layer's decomposition on metals were 51% off, mostly too high, which misses, and is no better than guessing one value for all (rev-vdW-DF2 was 50% off, and misses). The worst was four times too high, in a perfect layer that left its fragments no free site, and 3 more layers gave no value. The 10 chances that a precursor reacts at a collision were 4.2 decades off, too high in 8, which misses, and is no better than guessing one value for all (rev-vdW-DF2 was 4.0 decades off, too high in 8, and misses). About half of those references are our estimates from the dose that saturates a face, whereas the calculation is for its best site. The 12 chances that H₂ or CH₄ reacts at a collision with a metal were 1.6 decades off, too high in 12, which passes (rev-vdW-DF2 was 1.0 decades off, too high in 10, and passes). The 43 full layers' densities were 27% off, which misses. On metals the outcome was right for 42 of 43 molecules that react on heating, and 18 of 27 that leave whole, which misses. Another 5 of its slowest cases hadn't ended. No rate was checked for a precursor of Mo, Ru or Hf, on a native oxide, or for any precursor on a layer. The Al₂O₃ slab isn't in its lowest form. The values here count from the slab as it was prepared, unless they say otherwise.", "definitions": "Energies are electronic ones, in eV, with no zero-point term. A binding energy, a top and a reaction energy count from the surface and the molecule apart, and are negative where they lie lower. A reaction's top is its highest saddle, or what stands in for one, and its products may lie higher still. Its barrier is that top above the whole molecule's bound state, as it's given. No barrier was searched between that state and the gas or a path's start, so the desorption barrier is taken as the binding's size. A reaction's values are those of the site where its path was followed, and its product may lie lower at another. A table of the fastest reaction's rates takes each method's own fastest at each temperature. But on a layer each reaction's way in from the gas was followed too, and gives the top where it's the harder step. A layer's loss counts from the intact layer, with any co-reactant apart. It's that of one of the better-held molecules, so a weaker one may go sooner, and the last ones later. A method that has no value for it is given r²SCAN+rVV10's in the fates. Those and the uptakes are a freshly dosed layer's, before any co-reactant. A star marks what is bound to the surface, and ·H a molecule or ligand that has taken up a hydrogen.", "rates": {"about": "Rates are by transition-state theory, from each named method's energies on r²SCAN+rVV10's structures, with a value for each temperature. The spread is the range of the methods' logarithms. rev-vdW-DF2 and optB88-vdW are close kin, so their agreement shows little. Gases are ideal, with their translation, rigid rotation, symmetry number and spin. Calculated vibrations are r²SCAN+rVV10's harmonic ones, of the whole molecule and of the surface's light atoms that it engages. A small imaginary one counts as real, and any under 50 cm⁻¹ is raised to that. Estimated vibrations come from a rule of ours, which turns a gas's rigid motions into soft vibrations and is fitted to calculated ones, so their prefactors are only typical ones. On 919 calculated states, most of them outside that fit, it misses the free energy's thermal part by 12% on average (about 13-fold in a rate at 280 °C), and by far more with bulky ligands, so it's shifted to match a like calculated state where there is one. For a bulky precursor that is bonded or reacting on an insulator's layer, that shift instead comes from fits of ours to how tightly its structure is held, made on about 4,000 calculated states. With each face left out in turn, they miss those states' thermal part by 5% on average (about threefold in a rate at 250 °C). They're less sure in the most crowded states, and at a top that is no saddle. On a conductor's layer the same fits are used, and are less sure, since they were made on insulators. They're corrected there by half of their mean miss on the clean face, for that precursor or else for others. Every site is taken to cover 0.2 nm², to match the calculated one, to ignore its neighbours and to trap each molecule that strikes it while it's empty. Desorption follows from that by detailed balance. “At once” marks a constant over kT/h, about 10¹³ s⁻¹, where this theory fails and no spread is given. A reaction's rate is how fast an unreacted site is converted for good, if that were its only reaction. A product can fall back until its by-product leaves, or until a further step uses it up, which is assumed to take a second. Only the time that a site spends unreacted is counted, so a rate can exceed that step's. A layer's group that leaves as a molecule counts as lost only once it's in the gas. An H atom that splits off an arriving molecule on a metal is assumed not to return. The rate includes the wait for a molecule, so it can't exceed the collisions, and methods that all reach that limit may still differ on the barrier. Tunnelling, other conformers and a weakly bound molecule's free gliding are left out, so the spread isn't the whole error. These are single steps on an ideal face, and not rates of growth.", "celsius": [150, 250, 350], "pressures_Pa": {"precursor": 10, "inhibitor": 100, "co-reactant": 100}}, "surfaces": {"TiN(100)": {"is": "bare TiN(100)", "work_function_eV": {"r²SCAN+rVV10": 2.79}}, "Al₂O₃": {"is": "amorphous Al₂O₃ with 7.2 OH per nm²", "note": "This is one patch of 1.1 nm² of one glass, whose sites differ from each other and from other patches'.", "slab's_band_edges_from_the_vacuum_eV": {"r²SCAN+rVV10": {"highest_filled": -6.72, "lowest_empty": -2.14}, "HSE06-D3(BJ)": {"highest_filled": -7.6, "lowest_empty": -1.92}}}}, "precursor_on_the_clean_surfaces": {"TiN(100)": {"cell": "1.16 nm², 104 atoms before the gas, 3×3 k-points and 540 eV", "doubts": ["Some of these results are doubtful; see the notes after them."], "whole_molecule": {"shortest_distances_Å": {"its Mo to the face's N": 2.1, "its C to the face's Ti": 2.57}, "its_most_stretched_bond": "Mo–C, by 92%", "bader_charge_of_the_bound_molecule_e": -1.02, "binding_energy_eV": {"r²SCAN+rVV10": -2.32, "rev-vdW-DF2": -1.86, "optB88-vdW": -2.1, "spread": "0.46 eV (20%)"}, "vibrations": "calculated", "desorption": {"log10_prefactor_per_second_at_250_C": 19.4, "log10_rate_constant_per_second": {"r²SCAN+rVV10": [-7.8, -2.6, 0.9], "rev-vdW-DF2": [-2.3, 1.9, 4.7], "optB88-vdW": [-5.2, -0.4, 2.7], "spread": [5.5, 4.5, 3.8]}}}, "fastest_reaction_by_r²SCAN+rVV10_at_250_C": {"equation": "Mo(cht)(CO)₃ → Mo(cht)(CO)₂* + CO*", "doubts": ["Its top is the highest structure on the lowest way through all that DFT's search calculated, and may be no true saddle.", "Some of these results are doubtful; see the notes after them."], "sort": "scission of its Mo–CO bond", "lengths_at_its_top_Å": {"Mo–C, parting": 2.22}, "bader_charge_of_the_gas's_atoms_at_its_end_e": -1.18, "reaction_energy_eV": {"r²SCAN+rVV10": -2.63, "rev-vdW-DF2": -2.12, "optB88-vdW": -2.36, "spread": "0.51 eV (19%)"}, "vibrations": "calculated", "log10_prefactor_per_second_at_250_C": 13.5, "notes_on_the_results": {"doubts": ["An approximate top stands in for its transition state, so its rate is rough. By r²SCAN+rVV10 at 250 °C its product mostly falls back, so its rate rests on the assumed further step, and would be higher if that is quicker.", "Its reaction energy is that of a lower form of the product, to which no way was calculated."]}}, "other_reactions": [{"equation": "Mo(cht)(CO)₃ → MoC₁₀H₈O₃*, with new covalent bonds", "r²SCAN+rVV10": {"reaction_energy_eV": -1.68}, "notes_on_the_results": {"doubts": ["At 250 °C its product mostly falls back."]}}, {"equation": "Mo(cht)(CO)₃ → C₁₀H₇MoO₃* + H*, by C–H scission, on the face's metal atoms", "r²SCAN+rVV10": {"reaction_energy_eV": -1.13}}, {"equation": "Mo(cht)(CO)₃ → C₁₀H₇MoO₃* + H*, by C–H scission, with the H going to the face's N", "doubts": ["Some of these results are doubtful; see the notes after them."], "r²SCAN+rVV10": {"reaction_energy_eV": -0.84}, "notes_on_the_results": {"doubts": ["At 250 °C its product mostly falls back.", "Its reaction energy is that of a lower form of the product, to which no way was calculated."]}}], "notes_on_the_results": {"doubts": ["The bound molecule has a bond far longer than in the gas (Mo–C, by 92%), so it's only loosely called whole. Its binding, and the barriers that count from it, are those of a molecule that has already opened or partly come apart."]}}, "Al₂O₃": {"cell": "1.11 nm², 111 atoms before the gas, 1×1 k-points and 540 eV", "doubts": ["The loss of its triene wasn't among the sorts that were searched, and might be faster than any that is given."], "whole_molecule": {"shortest_distances_Å": {"its O to the face's Al": 2.11, "its O to the face's H": 1.9}, "bader_charge_of_the_bound_molecule_e": -0.02, "binding_energy_eV": {"r²SCAN+rVV10": -1.17, "rev-vdW-DF2": -1.0, "optB88-vdW": -1.27, "HSE06-D3(BJ)": -1.2, "ωB97M-V": -1.18, "spread": "0.27 eV (23%)"}, "vibrations": "calculated", "desorption": {"log10_prefactor_per_second_at_250_C": 18.9, "log10_rate_constant_per_second": {"r²SCAN+rVV10": [6.3, 8.7, 10.3], "rev-vdW-DF2": [8.4, 10.4, 11.8], "optB88-vdW": [5.1, 7.8, 9.6], "HSE06-D3(BJ)": [6.0, 8.4, 10.1], "ωB97M-V": [6.3, 8.7, 10.3], "spread": [3.3, 2.6, 2.2]}}}, "fastest_reaction_by_r²SCAN+rVV10_at_250_C": {"equation": "Mo(cht)(CO)₃ → Mo(cht)(CO)₂* + CO", "sort": "loss of its CO to the gas", "lengths_at_its_top_Å": {"Mo–C, parting": 2.7, "Mo–O, forming": 2.36}, "reaction_energy_with_the_by_product_in_the_gas_eV": {"r²SCAN+rVV10": -0.01, "rev-vdW-DF2": 0.2, "optB88-vdW": -0.04, "HSE06-D3(BJ)": -0.05, "ωB97M-V": -0.29, "spread": "0.49 eV"}, "desorption_barrier_of_the_by_product_eV": {"r²SCAN+rVV10": 0.29, "rev-vdW-DF2": 0.28, "optB88-vdW": 0.35, "HSE06-D3(BJ)": 0.32, "ωB97M-V": 0.28, "spread": "0.07 eV (24%)"}, "vibrations": "calculated", "log10_prefactor_per_second_at_250_C": 12.8}, "other_reactions": [{"equation": "O–H* + Mo(cht)(CO)₃ → O–Mo(CO)₃(cht·H)*", "doubts": ["Some of these results are doubtful; see the notes after them."], "r²SCAN+rVV10": {"reaction_energy_eV": -0.49}, "notes_on_the_results": {"doubts": ["At 250 °C its product mostly falls back.", "Its saddle is DFT's version of a proposed path's top, and wasn't joined to the reactants and the product, so a higher one may lie on the way.", "A neighbouring proton served, and at the path's end its group hasn't got the reacting group's own in return.", "Its reaction energy is that of a lower form of the product, to which no way was calculated."]}}]}}, "inhibitor_on_the_clean_surfaces": {"TiN(100)": {"cell": "1.16 nm², 104 atoms before the gas, 3×3 k-points and 510 eV", "whole_molecule": {"shortest_distances_Å": {"its C to the face's Ti": 2.04}, "its_most_stretched_bond": "C–C, by 9%", "bader_charge_of_the_bound_molecule_e": -0.81, "binding_energy_eV": {"r²SCAN+rVV10": -1.14, "rev-vdW-DF2": -0.75, "optB88-vdW": -0.95, "spread": "0.39 eV (34%)"}, "vibrations": "calculated", "desorption": {"log10_prefactor_per_second_at_250_C": 17.9, "log10_rate_constant_per_second": {"r²SCAN+rVV10": [4.8, 7.4, 9.0], "rev-vdW-DF2": [9.4, 11.1, 12.2], "optB88-vdW": [7.0, 9.1, 10.5], "spread": [4.6, 3.7, 3.2]}}}, "fastest_reaction_by_r²SCAN+rVV10_at_250_C": {"equation": "hexyne → C₆H₉* + H*, by C–H scission, on the face's metal atoms", "doubts": ["Some of these results are doubtful; see the notes after them."], "sort": "scission of one of its C–H bonds on the face's metal atoms", "lengths_at_its_top_Å": {"C–H, parting": 1.64}, "bader_charge_of_the_gas's_atoms_at_its_end_e": -1.1, "reaction_energy_eV": {"r²SCAN+rVV10": -0.83, "rev-vdW-DF2": -0.46, "optB88-vdW": -0.69, "spread": "0.37 eV (45%)"}, "vibrations": "calculated", "log10_prefactor_per_second_at_250_C": 13.6, "notes_on_the_results": {"doubts": ["By r²SCAN+rVV10 at 250 °C its H could return within a second, so its rate holds only if that H is carried off.", "Its reaction energy is that of a lower form of the product, to which no way was calculated."]}}, "other_reactions": [{"equation": "hexyne → C₆H₁₀*, with new covalent bonds", "r²SCAN+rVV10": {"reaction_energy_eV": -0.85}, "notes_on_the_results": {"doubts": ["At 250 °C its product mostly falls back."]}}, {"equation": "hexyne → C₆H₉* + H*, by C–H scission, with the H going to the face's N", "r²SCAN+rVV10": {"reaction_energy_eV": -0.33}, "notes_on_the_results": {"doubts": ["At 250 °C its product mostly falls back."]}}]}}, "inhibitor_layers": {"TiN(100)": {"form": "a layer of C₆H₉ from hexyne, held by C–Ti bonds (hexyne → C₆H₉* + ½ H₂)", "doubts": ["Some of these results are doubtful; see the notes after them."], "molecules_in_the_cell": 5, "molecules_per_nm2": 2.8, "height_Å": 5.1, "bonds_to_the_face": {"C–Ti": {"for_each_molecule": 2.0, "mean_Å": 2.38}}, "share_of_the_face_hidden_from_above": 0.89, "widest_opening_from_above_Å": 1.5, "widest_opening_with_one_missing_Å": 4.6, "energy_of_adding_the_first_eV": {"r²SCAN+rVV10": -0.92, "rev-vdW-DF2": -0.7, "optB88-vdW": -0.86, "spread": "0.22 eV (24%)"}, "notes_on_the_results": {"doubts": ["The program warned of the cell with 1 molecule (density in vacuum).", "The program warned of the cell with 2 molecules (density in vacuum).", "The program warned of the cell with 3 molecules (density in vacuum).", "The program warned of the cell with 4 molecules (density in vacuum).", "The program warned of the cell with 5 molecules (density in vacuum).", "The program warned of the cell with 6 molecules (density in vacuum).", "The program warned of the layer with a hole (density in vacuum)."]}}, "Al₂O₃": {"no_layer": "No layer was built, since by r²SCAN+rVV10 the whole molecule leaves within a second even at 100 °C, and no reaction that was found would leave a lasting product within an hour at 1 kPa and up to 400 °C."}}, "precursor_on_a_full_layer": {"TiN(100)": {"cell": "1.78 nm², with 235 atoms in the slab and its layer, 2×2 k-points and a cutoff of 540 eV", "not_searched": ["No attack on the inhibitor was searched, since none of the usual sorts suits it and this precursor.", "The clean face's reaction Mo(cht)(CO)₃ → C₁₀H₇MoO₃* + H*, by C–H scission, with the H going to the face's N wasn't searched here.", "The clean face's reaction Mo(cht)(CO)₃ → MoC₁₀H₈O₃*, with new covalent bonds wasn't searched here."], "whole_molecule": {"shortest_distances_Å": {"its O to the face's Ti": 2.6}, "height_of_its_Mo_above_the_undisturbed_layer's_highest_heavy_atom_Å": 0.8, "bader_charge_of_the_bound_molecule_e": -0.18, "binding_energy_eV": {"r²SCAN+rVV10": -0.68, "rev-vdW-DF2": -0.46, "optB88-vdW": -0.79, "spread": "0.33 eV (49%)"}, "vibrations": "estimated", "desorption": {"log10_prefactor_per_second_at_250_C": 17.9, "log10_rate_constant_per_second": {"r²SCAN+rVV10": [11.2, 12.5, "at once"], "rev-vdW-DF2": ["at once", "at once", "at once"], "optB88-vdW": [9.9, 11.4, 12.5]}}}, "fastest_reaction_by_r²SCAN+rVV10_at_250_C": {"equation": "Mo(cht)(CO)₃ → C₁₀H₇MoO₃* + H*, by C–H scission, on the face's metal atoms", "doubts": ["Some of these results are doubtful; see the notes after them."], "sort": "scission of one of its C–H bonds on the face's metal atoms", "lengths_at_its_top_Å": {"C–H, parting": 1.82}, "reaction_energy_eV": {"r²SCAN+rVV10": 0.41, "rev-vdW-DF2": 0.7, "optB88-vdW": 0.36, "spread": "0.34 eV (83%)"}, "vibrations": "estimated", "log10_prefactor_per_second_at_250_C": 12.0, "notes_on_the_results": {"doubts": ["Its product has a MoC₁₀H₇O₃ with no bond to the face or the layer. Whether that would stay wasn't calculated."]}}}}, "precursor_on_a_layer_with_one_molecule_missing": {"TiN(100)": {"cell": "1.78 nm², with 220 atoms in the slab and its layer, 2×2 k-points and a cutoff of 540 eV", "not_searched": ["No attack on the inhibitor was searched, since none of the usual sorts suits it and this precursor.", "The clean face's reaction Mo(cht)(CO)₃ → MoC₁₀H₈O₃*, with new covalent bonds wasn't searched here.", "The products of scission of its Mo–CO bond didn't keep their bonds as DFT relaxed them."], "whole_molecule": {"shortest_distances_Å": {"its O to the face's Ti": 2.18}, "height_of_its_Mo_above_the_undisturbed_layer's_highest_heavy_atom_Å": -0.2, "bader_charge_of_the_bound_molecule_e": -0.57, "binding_energy_eV": {"r²SCAN+rVV10": -1.32, "rev-vdW-DF2": -0.91, "optB88-vdW": -1.29, "spread": "0.41 eV (31%)"}, "vibrations": "estimated", "desorption": {"log10_prefactor_per_second_at_250_C": 19.2, "log10_rate_constant_per_second": {"r²SCAN+rVV10": [4.4, 7.3, 9.2], "rev-vdW-DF2": [9.2, 11.1, 12.4], "optB88-vdW": [4.7, 7.5, 9.4], "spread": [4.8, 3.8, 3.2]}}}}}, "comparison": {"about": "These are calculated steps on ideal slabs, and no forecast of whether or where a film grows, even where the methods agree. A rule that we built on such steps called 22 of 50 published cases of selective deposition rightly (44%), where always saying “no selectivity” gets 25. What follows comes from the same states as the rates above. The precursor's uptake is how often an empty site gains it for at least a second. Where the bound molecule stays that long, every collision is assumed to count, less any that a calculated saddle before that state turns back. Otherwise it's the collisions times the chance of its likeliest reaction that leaves its central atom there. It has a range where a product can fall back or carry that atom off, or where the whole molecule, if it ignored its neighbours, would fill most sites but leaves within a second, as the further step that uses that state up takes a second or no time. Where r²SCAN+rVV10 has a by-product leave within that second, its calculated exit is the further step, and gives no range. By our own criterion the inhibitor stays where a lone molecule takes the layer's form within 100 s at 100 Pa, and then can't return to the gas within a second. A form that loses an H to a metal, or an acidic one to a bare metallic nitride's N or a metal's adsorbed O (whose hop to the metal is assumed), stays instead unless it's over 0.2 eV uphill in free energy, with that H adsorbed or gone as H₂ at 0.1 Pa, and always where we lack the H's energy. The layer is then taken to be complete, unless heat removes one of its molecules, or takes one over the top of a scission on a metal (other than a β hydrogen's), within a second, which may only thin it, and the precursor then has no rate. Nor has it where a form that wouldn't last crosses such a top, or loses one of two fragments other than H, sooner than it returns to the gas. Otherwise, where no form stays the surface is taken to be clean, though a few molecules may still break there, and where only another form does, whose layer wasn't calculated, the precursor has no rate. A layer is full by our own cut-off on what a further molecule gains, and a missing molecule's site is as it was before the inhibitor came. Further bonds, cross-links and reactions of a molecule's leftover ligands are left out, and only a few sorts of loss were searched. A form that has given off a by-product is assumed not to return, though on a hydroxylated oxide it might, by taking a neighbouring OH's proton.", "the_inhibitor's_fate": {"TiN(100)": {"note": "These leave out its decomposition, which has no calculated rate.", "r²SCAN+rVV10": ["stays unless it decomposes", "stays unless it decomposes", "stays unless it decomposes"], "rev-vdW-DF2": ["reacts too slowly to stay", "reacts too slowly to stay", "stays but may not fill its layer"], "optB88-vdW": ["stays unless it decomposes", "stays unless it decomposes", "stays unless it decomposes"]}, "Al₂O₃": {"r²SCAN+rVV10": ["reacts too slowly to stay", "reacts too slowly to stay", "reacts too slowly to stay"], "rev-vdW-DF2": ["reacts too slowly to stay", "reacts too slowly to stay", "reacts too slowly to stay"], "optB88-vdW": ["reacts too slowly to stay", "reacts too slowly to stay", "reacts too slowly to stay"], "HSE06-D3(BJ)": ["reacts too slowly to stay", "reacts too slowly to stay", "reacts too slowly to stay"], "ωB97M-V": ["reacts too slowly to stay", "reacts too slowly to stay", "reacts too slowly to stay"]}}, "log10_of_the_precursor's_uptake_on_TiN(100)_over_that_on_Al₂O₃": {"without the inhibitor": {"r²SCAN+rVV10": ["3.4 to 9.6", "4.1 to 8.9", "4.6 to 8.4"], "rev-vdW-DF2": ["5.3 to 12.3", "5.6 to 11.1", "3.7 to 10.3"], "optB88-vdW": ["2.0 to 9.0", "3.0 to 8.4", "3.2 to 7.7"], "spread": [3.3, 2.7, 2.6]}}, "at_250_C": {"the inhibitor": "By r²SCAN+rVV10, on TiN(100) the inhibitor stays unless it decomposes, and on Al₂O₃ it reacts too slowly to stay. On TiN(100) the layer's form lasts only if the H that it loses is carried off. On TiN(100) no rate is given for the layer's loss by heat or H₂. By rev-vdW-DF2, on TiN(100) it reacts too slowly to stay.", "without the inhibitor": "By r²SCAN+rVV10, on TiN(100) the precursor binds by 2.3 eV and stays, and is assumed to be taken up at every collision, which is an upper limit, as any barrier on its way in is left out. On TiN(100) its bound state already has a bond far longer than in the gas, and so is partly reacted. On Al₂O₃ the precursor is taken up by reacting (Mo(cht)(CO)₃ → Mo(cht)(CO)₂* + CO), at about 10^-5 s⁻¹, or at very roughly 10^0 s⁻¹ if the product of another path (O–H* + Mo(cht)(CO)₃ → O–Mo(CO)₃(cht·H)*), which can fall back, is used up at once. Its calculated uptake is at least tenfold faster on TiN(100) by all 3 methods."}}, "run_times": {"about": "Measured hours of all the calculations that this pair draws on, most of which other records share. A card is a GPU.", "programs": ["dft", "dft", "PET-MAD-S 1.6.0", "simple-dftd3 1.7"], "r²SCAN+rVV10": {"core_hours": 2123.98, "card_hours": 2.46}, "rev-vdW-DF2": {"core_hours": 174.16}, "optB88-vdW": {"core_hours": 209.05}, "HSE06-D3(BJ)": {"core_hours": 3.36, "card_hours": 0.08}, "ωB97M-V": {"core_hours": 7.47, "card_hours": 0.15}, "searches, and other runs": {"core_hours": 722.56, "card_hours": 0.27}}}